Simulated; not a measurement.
{"formula": "SbI3", "space_group": "R-3", "property": "an insulator's quasiparticle gap, as photoemission measures it", "method": {"name": "G₀W₀, starting from the crystal as relaxed in r²SCAN+rVV10", "program": "dft", "settings": {"start": "HSE06"}, "as_run": ["G₀W₀ from HSE06, by the DFT code, on the structure that r²SCAN+rVV10 relaxed in the DFT code, with the screening's full dependence on frequency and without spin–orbit coupling or phonons."], "by_quantity": ["band gap, least direct gap: G₀W₀ from HSE06"], "in_general": "One step of many-body perturbation theory corrects a starting functional's band edges for screened exchange and correlation. Excitons, phonons and spin–orbit coupling, which usually lower absorption edges, are left out. Started from r²SCAN it averaged 0.1 eV above 24 simple solids' measured gaps, and started from HSE06 0.3, scattering by 0.2. From r²SCAN, shallow filled d levels left gaps too narrow, by 1.4 eV in CuCl and 0.5 in ZnO, probably partly because our basis is incomplete. The DFT code calculates the quasiparticle levels. Our own scripts extrapolate them in plane waves and k-points, interpolate the corrections onto the crystal's denser bands, and for heavy atoms may estimate spin–orbit coupling from its effect in r²SCAN."}, "notes": ["G₀W₀ from HSE06, by the DFT code, on the structure that r²SCAN+rVV10 relaxed in the DFT code, with the screening's full dependence on frequency and without spin–orbit coupling or phonons."], "structure": {"cell": {"a": 7.423, "c": 20.701}, "sites": [["Sb", "6c", 0, 0, 0.1683], ["I", "18f", 0.0057, 0.3366, 0.919]], "relaxed_in": "r²SCAN+rVV10", "starting_structure": "a measured one from the Crystallography Open Database"}, "values": {"band_gap_by_G₀W₀_from_HSE06_in_eV": 3.11, "least_direct_gap_by_G₀W₀_from_HSE06_in_eV": 3.11, "excess_of_the_least_direct_gap_over_the_band_gap_by_G₀W₀_from_HSE06_in_eV": 0}, "notes_on_the_results": {"notes": ["Band gap by G₀W₀: 3.11 eV, direct, at the zone-boundary point k = (0, 0, 1.5). Other k-points, in another valley or along a flat band, lie so near an edge in energy that whether the gap is direct is too close to tell. Taken at face value, the valence band is 0.04 eV lower at a point near k = (0.14, 0.14, 0.75) than at the zone-boundary point k = (0, 0, 1.5), and the conduction band is about as high at a point near k = (0.16, 0.15, 0.24) as at the zone-boundary point k = (0, 0, 1.5). In r²SCAN+rVV10 the conduction-band bottom is at a point near k = (0.16, 0.15, 0.24), where G₀W₀'s band is too near its own bottom to tell which is lower. Here k is in the reciprocal axes of the conventional cell.", "In HSE06, G₀W₀'s two edge states lie 2.63 eV apart. With bare exact exchange in place of HSE06's exchange and correlation they would lie 7.3 eV apart, so screening takes back 4.2 eV. The quasiparticles' weights Z are 0.78 at the top and 0.79 at the bottom.", "Convergence: 16 k-points, with the screening and the empty bands cut off at 100 eV, give an unconverged 3.05 eV. Extrapolating the mesh, from 8 and 16 points, changes that by −0.01 eV. Extrapolating the basis, by runs with harder PAW files and cutoffs of up to 260 eV on a coarser mesh, from r²SCAN, and by a remainder that is fitted to higher cutoffs in small cells, changes it by +0.07 eV. The numerical error is about ±0.06 eV, mostly from the basis.", "Spin–orbit coupling narrows r²SCAN's gap by 0.42 eV."], "on_the_method": {"caveats": ["The numerical error is about ±0.06 eV, mostly from the basis."], "uncertainty_of_the_calculation": {"band gap": "0.06 eV"}}}, "run_times": {"this_calculation": ["G₀W₀@HSE06 quasiparticle energies with their ground state (8 atoms, 2×2×2 k-mesh, 814 bands, 100 eV screening cutoff): 27 min on 4 vCPUs (AMD EPYC).", "G₀W₀@HSE06 quasiparticle energies with their ground state (8 atoms, 16 k-points, 814 bands, 100 eV screening cutoff): 5.3 min on 16 vCPUs (Intel Xeon).", "G₀W₀@r²SCAN quasiparticle energies with their ground state, 2 runs (8 atoms, 4 k-points): 48 s (814 bands, 100 eV screening cutoff) and 2.0 min (876 bands, 105 eV screening cutoff) on 4 vCPUs (AMD EPYC).", "G₀W₀@r²SCAN quasiparticle energies with their ground state (8 atoms, 4 k-points, 1,657 bands, 165 eV screening cutoff): 2.5 min on 16 vCPUs (Intel Xeon).", "G₀W₀@r²SCAN quasiparticle energies with their ground state (8 atoms, 4 k-points, 3,206 bands, 260 eV screening cutoff): 4.9 min on 60 vCPUs (AMD EPYC).", "r²SCAN+rVV10 single point with band energies (8 atoms, 3×3×3 k-mesh, bands at 2 k-points): 12 s on 4 vCPUs (AMD EPYC).", "r²SCAN single point, 2 runs (8 atoms): 3 s (3×3×3 k-mesh) and 8 s (5×5×5 k-mesh) on 4 vCPUs (AMD EPYC).", "r²SCAN single point with band energies, 4 runs (8 atoms, 3×3×3 k-mesh): from 4 s (bands at 4 k-points) to 14 s (bands at 51 k-points) on 4 vCPUs (AMD EPYC), summing to 35 s.", "r²SCAN+SOC single point with band energies (8 atoms, 3×3×3 k-mesh, with a search for the band edges over many further k-points): 2.9 min on 16 vCPUs (AMD EPYC).", "Together these used 9.8 vCPU-hours."]}}